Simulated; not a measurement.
{"formula": "Ba2Cu2ZrS5", "space_group": "C2/m", "property": "orbital make-up of the electronic states", "method": {"name": "r²SCAN, with Löwdin's projections of the states", "program": "our DFT code", "known_error": "In our tests on 61 crystals, our DFT code and VASP agreed within 0.05 eV on a centre and 1 point on a share nine times in ten, but another choice of orbitals often changes a share by 10 to 60% of itself, and typically moves a centre by 0.1 eV, or by 0.3 for an early metal's d and 0.7 for a metal's p."}, "notes": ["Our DFT code projects the states on free atoms' orbitals, made orthogonal by Löwdin's method, and our own script averages over energy, so counts and shares are approximate.", "A shell's centre is the mean energy of the middle 80% of its filled states, over all its element's atoms, and its marks are the means around their 10% and 90% points. Its count includes its share of the bonds, so a formally empty shell has one too.", "Energies are from the valence-band top, and states are counted down to −12 eV, or −17 for Ba 5p, Zr 4d and S 3p. A shell may have gaps between its marks, so its centre is a mean and needn't be a level. Weight in a distant band can pull a mark far out, and the centre too.", "The shares of the highest filled and the lowest empty state are means over any states that are degenerate with them. Those within 0.3 eV can differ, since a flatter band nearby can outweigh that state.", "The rest of the states lies in shells that aren't named, such as most elements' outer s, or in no orbital, as between the atoms. Most metals' empty p shells aren't projected on, so their neighbours' counts and shares take in part of that weight.", "The empty d shell of Ba is projected on for the shares, and not for the counts.", "The d shell of Ba is wide enough to take in part of the neighbours' states, so its weight in the filled states can be too high.", "These states are calculated without spin–orbit coupling, which would split Ba 5p.", "The remaining notes are on the crystal's structure and ground state.", "r²SCAN puts Cu's and Ag's filled d levels too high, so such a compound's gap is typically 0.6 to 1.1 eV too narrow, and can close."], "structure": {"cell": {"a": 13.687, "b": 3.954, "c": 9.175, "beta": 116}, "sites": [["Ba", "4i", 0.1784, 0, 0.701], ["Cu", "4i", 0.4496, 0, 0.7099], ["Zr", "2a", 0, 0, 0], ["S", "2d", 0, 0.5, 0.5], ["S", "4i", 0.1423, 0, 0.2995], ["S", "4i", 0.3906, 0, 0.0547]], "relaxed_in": "r²SCAN", "starting_structure": "a calculated one, made by putting other elements into a structure from the Materials Project or the Crystallography Open Database and relaxing it with the learned potential PET-OMat"}, "values": {"filled_shells": {"Ba 5p": {"electrons_per_atom": 6.0, "centre_eV": -13.06, "lower_mark_eV": -14.1, "upper_mark_eV": -12.0}, "Cu 3d": {"electrons_per_atom": 9.7, "centre_eV": -2.24, "lower_mark_eV": -4.0, "upper_mark_eV": -0.8}, "Zr 4d": {"electrons_per_atom": 2.7, "centre_eV": null, "lower_mark_eV": null, "upper_mark_eV": -1.4}, "S 3p": {"electrons_per_atom": 5.1, "centre_eV": -3.38, "lower_mark_eV": -5.1, "upper_mark_eV": -1.0}}, "shares_within_0.3_eV_of_the_valence_band_top_percent": {"S 3p": 53, "Cu 3d": 40, "Ba 5d": 3, "Zr 4d": 2, "the rest": 3}, "shares_within_0.3_eV_of_the_conduction_band_bottom_percent": {"Zr 4d": 68, "S 3p": 12, "Ba 5d": 6, "Cu 3d": 5, "the rest": 8}, "shares_of_the_highest_filled_state_percent": {"S 3p": 58, "Cu 3d": 39, "Ba 5d": 1, "the rest": 2}, "shares_of_the_lowest_empty_state_percent": {"Zr 4d": 64, "Ba 5d": 11, "S 3p": 9, "Cu 3d": 5, "the rest": 10}}, "ground_state": {"method": "r²SCAN", "program": "our DFT code", "energy_above_hull_meV_per_atom": 0, "magnetic_order": "none"}, "notes_on_the_results": {"notes": ["Part of Zr 4d lies far down, among the s bands, which pull its lower mark down to −10.4 eV, and can pull its centre too, which comes out at −4.09 eV, so neither is given as a value.", "The highest energy at which Ba 5p holds most of the states is −12.26 eV, and the next band begins 0.40 eV above that."]}, "run_times": {"this_property": ["Our DFT code, r²SCAN single point with density of states, 2 runs (10 atoms, 8×8×8 k-mesh, 15×15×15 k-mesh for the density of states): 55 to 62 s each on 16 vCPUs (AMD EPYC).", "Of these, the runs added for the analysis of the shells (methods run: r²SCAN) used 15 vCPU-minutes.", "Of these, the runs added for the analysis of the band edges (methods run: r²SCAN) used 17 vCPU-minutes.", "A calculation may also rest on runs that weren't added for it."]}}